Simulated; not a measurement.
{"formula": "NaCoH2BP2O9", "space_group": "P2_1/c", "property": "refractive index and optical absorption", "method": {"name": "r²SCAN+U by independent particles, moved to HSE06's gap, without excitons, local fields, phonons or spin–orbit coupling", "program": "dft", "known_error": "We have no test on magnets, and in our tests on 54 other crystals with direct gaps over 1.2 eV, it missed the refractive index measured below the gap by 3% on average."}, "notes": ["In a magnet one shift for all transitions is crude, and those within an ion's own shell, which colour many such crystals, are missing.", "The onsets share the error of HSE06's gap. In our tests on 44 magnetic insulators of 3d metals, HSE06 missed the measured gap, mostly an edge of absorption, by 0.7 eV on average, and was usually too wide.", "Coordinates of k are in the reciprocal axes of the conventional cell.", "The remaining notes are on the crystal's structure and ground state.", "In our tests on oxides, the gap in r²SCAN with a U missed measured ones by 0.5 eV on average, and was about as often too wide as too narrow.", "r²SCAN+U can choose the wrong magnetic order, or give one to a crystal that really has none."], "caution": "Some of these results are doubtful; see the notes after them.", "values": {"refractive_index_at_long_wavelengths": 1.58, "electronic_permittivity": 2.5, "refractive_index_at_589_nm": 1.59, "refractive_index_at_589_nm_by_polarisation": {"at 31° from c": 1.58, "along b": 1.59, "at 13° from a": 1.61}, "birefringence_at_long_wavelengths": 0.03, "birefringence_at_589_nm": 0.031, "abbe_number": 77, "onset_of_direct_absorption_at_1_per_μm_eV": 6.08, "onset_above_band_gap_eV": 1.14, "onset_of_direct_absorption_at_10_per_μm_eV": 7.95, "direct_absorption_at_589_nm_per_μm": 0, "efficiency_of_an_ideal_solar_cell_0.5_μm_thick_by_direct_absorption_percent": 0.0}, "structure": {"cell": {"a": 6.52, "b": 11.348, "c": 9.622, "beta": 107.44}, "sites": [["Na", "4e", 0.0722, 0.187, 0.0527], ["Co", "4e", 0.3815, 0.0758, 0.5992], ["H", "4e", 0.2597, 0.6718, 0.709], ["H", "4e", 0.423, 0.6391, 0.2271], ["B", "4e", 0.2681, 0.5468, 0.3488], ["P", "4e", 0.077, 0.5627, 0.8166], ["P", "4e", 0.4684, 0.1733, 0.9332], ["O", "4e", 0.0324, 0.5481, 0.2748], ["O", "4e", 0.0702, 0.1143, 0.605], ["O", "4e", 0.1046, 0.6557, 0.7014], ["O", "4e", 0.301, 0.5301, 0.9123], ["O", "4e", 0.3065, 0.6441, 0.4541], ["O", "4e", 0.3177, 0.066, 0.9285], ["O", "4e", 0.3642, 0.2248, 0.4835], ["O", "4e", 0.3951, 0.5579, 0.2486], ["O", "4e", 0.4926, 0.6934, 0.7137]], "relaxed_in": "r²SCAN+U (U = 2.3 eV on Co)", "starting_structure": "a calculated one from the Materials Project"}, "ground_state": {"method": "r²SCAN+U", "program": "dft", "energy_above_hull_meV_per_atom": 0, "magnetic_order": "ferromagnetic", "kind_of_order_is_decided_in_this_method": false}, "notes_on_the_results": {"notes": ["Every transition is moved up by 1.13 eV, which makes the least direct gap 4.94 eV, as in HSE06. That is also its band gap.", "The transition across r²SCAN+U's least direct gap, at the zone-boundary point k = (0.5, 0, 0), is forbidden or nearly so: its Kane energy 2|p|²/m is under 0.01 eV. No transition at that point up to 3.0 eV higher has a mean Kane energy of 1 eV.", "Direct absorption that is under 1 per μm, but can still matter in a thick piece, begins at the least direct gap of 4.94 eV.", "Some polarisation reaches 1 per μm at 5.27 eV, but from 5.34 to 6.02 eV none does, and only at 6.18 eV do they all. The first polarisation lies at 30° from c and the last along b, 90° apart. In between, the strongest absorption falls back to 0.00 per μm, at 5.54 eV.", "Up to 12 eV, the mean ε₂, smoothed by 0.1 eV, has a peak of 0.56 at 8.2 eV.", "A weaker band lies below the main absorption, and the onset at 1 per μm may be either's.", "The remaining notes are on the crystal's structure and ground state.", "The magnetic order is undecided, since the lowest states are too close to rank with confidence."]}, "run_times": {"this_property": ["HSE06 single point with band energies (64 atoms, 12 k-points, bands at 6 k-points, spin-polarised): 80 s on 32 vCPUs (AMD EPYC).", "r²SCAN+U single point with independent-particle optics (64 atoms, 72 k-points, 376 bands, k·p interpolation between the k-points, spin-polarised): 3.6 min on 16 vCPUs (AMD EPYC).", "r²SCAN+U single point with independent-particle optics (64 atoms, 72 k-points, 1 k-point for the optics, 119 empty bands, spin-polarised): 5.1 min on 16 vCPUs (AMD EPYC).", "Together these used 3.0 vCPU-hours."]}}